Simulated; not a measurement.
{"material": "amorphous Mg₀.₆Hf₀.₄O₀.₈₅N₀.₃₇ on SiGe", "family": "amorphous insulators on silicon, germanium and other cubic channels", "design": {"channel": "SiGe", "host": "Mg", "guest": "Hf", "share": 0.4, "nitrogen": 0.3}, "what": "one periodic stack of amorphous Mg₀.₆Hf₀.₄O₀.₈₅N₀.₃₇ and SiGe(001), with two interfaces", "formula": "Hf26Mg39Ge44N28O65Si44", "method": "A stack is periodic, with two abrupt interfaces on SiGe(001), and has no native oxide, interlayer, hydrogen or fixed charge. The insulator has just enough extra anions to take the electrons of the faces' cut bonds. The channel is an unstrained, ordered cell of eight atoms, and not a random alloy. The insulator was melted and quenched between the faces by the learned potential PET-MAD, with every mass set to 25 u, under restraints that keep the channel whole, its back bonds free of anions, the anions apart and the film unpolarised. Then r²SCAN relaxed it for up to about eight steps at one k-point, with the channel's inner planes held, and lined up the two sides by the potentials at their atoms. The insulator's edges are medians over 6 cells of the glass alone, which PET-MAD quenched and r²SCAN relaxed. They are from PBE0 with 1/ε∞ of exact exchange, in one snapshot of PET-MAD's zero-point and 300 K vibrations. The channel's edges are HSE06's at r²SCAN's lattice, with the valence edge raised as spin–orbit coupling raises r²SCAN's. The code is our DFT code, but for the channel's lattice and spin–orbit shift and the glass's ε∞, which are VASP's.", "check_against_measurements": {"summary": "This method failed its check, against internal photoemission from one group on 12 channels and photoemission from seven groups on silicon. Between channels, a change in the insulator's conduction edge over the channel's valence edge was 0.68 eV off (root mean square), where 0.5 was allowed and predicting no change gives 0.70. A change of insulator was 0.69 eV off for electrons, against 0.64, and 0.87 for holes, against 0.92. Without silica, both were about twice as far off as predicting no change. Against internal photoemission, the conduction edges of insulators other than silica lay 0.5 eV too low on silicon, on average, and 0.5 eV too high on germanium. Barriers for holes were 0.7 eV too high on average, and Al₂O₃'s and HfO₂'s on silicon 0.9 to 2.3 eV too high. Nine of the alloy channels weren't compared, SiGe among them. The channel's gap, which the barrier for electrons subtracts, is unchecked, as are the density, the permittivity and the bonds.", "properties": {}}, "caveats": ["The potential feels no long-range field, and it sets where the ions near the interface end up, and so the interface's dipole. Melting eight pairs again in r²SCAN moved their mean barriers by up to 0.7 eV, and the standard errors leave that out.", "A stack has a gap if r²SCAN gives it over 0.3 eV at its one k-point. The others are averaged in, and the mean is unsound if they are the majority.", "By our own rule, a cell is partly crystallised if its cations' strongest Bragg peak is over half a perfect crystal's. Glassy ones have 0.15 to 0.4 of it, and some lie between.", "The hybrid's gaps of these glasses can miss those of real films by about 2 eV either way. Silica's is 9.9 eV against a measured 8.9 (Afanas'ev and Stesmans, 2000)."], "this_stack": {"electron_barrier_ev": 1.687, "hole_barrier_ev": 1.755, "r2scan_gap_at_one_k_point_ev": 0.098}, "mean_of_all_stacks": {"electron_barrier_ev": 1.57, "hole_barrier_ev": 1.868, "percent_with_a_gap": 70.0}, "partly_crystallised": false, "strongest_bragg_peak_of_the_cations": 0.257, "mean_atom_of_the_channel_faces": {"bonds_to_insulator_anions": 1.875, "bonds_to_insulator_cations": 0.312, "bonds_along_the_face": 0.0, "share_with_under_four_bonds": 0.062}, "largest_force_left_ev_angstrom": 0.409, "quench_ps": 13.8, "structure_from_learned_potential": {"lattice_angstrom": [[11.106, 0.0, 0.0], [0.0, 11.106, 0.0], [0.0, 0.0, 31.663]], "sites_fractional": [["Si", 0.035, 0.9999, 0.44], ["Ge", 0.1936, 0.2488, 0.4499], ["Si", 0.9682, 0.5006, 0.4367], ["Ge", 0.3091, 0.7959, 0.4465], ["Si", 0.4941, 0.0154, 0.4382], ["Ge", 0.7704, 0.2914, 0.4461], ["Si", 0.5213, 0.5202, 0.4337], ["Ge", 0.7143, 0.7623, 0.4406], ["Si", 0.1053, 0.3809, 0.3959], ["Ge", 0.371, 0.1556, 0.4009], ["Si", 0.1459, 0.8777, 0.3947], ["Ge", 0.3832, 0.6386, 0.3949], ["Si", 0.6325, 0.379, 0.3938], ["Ge", 0.8842, 0.1299, 0.4012], ["Si", 0.6085, 0.8899, 0.3911], ["Ge", 0.8709, 0.6482, 0.3952], ["Si", 0.0007, 0.247, 0.3513], ["Ge", 0.2588, 0.014, 0.3525], ["Si", 0.0112, 0.7574, 0.352], ["Ge", 0.246, 0.5039, 0.3541], ["Si", 0.5052, 0.2555, 0.3521], ["Ge", 0.7533, 0.0084, 0.3532], ["Si", 0.5044, 0.7528, 0.3486], ["Ge", 0.7526, 0.5097, 0.3509], ["Si", 0.1223, 0.125, 0.3069], ["Ge", 0.3778, 0.375, 0.3069], ["Si", 0.1223, 0.625, 0.3069], ["Ge", 0.3778, 0.875, 0.3069], ["Si", 0.6223, 0.125, 0.3069], ["Ge", 0.8778, 0.375, 0.3069], ["Si", 0.6223, 0.625, 0.3069], ["Ge", 0.8778, 0.875, 0.3069], ["Si", 0.0027, 0.0, 0.2631], ["Ge", 0.2472, 0.25, 0.2631], ["Si", 0.0027, 0.5, 0.2631], ["Ge", 0.2472, 0.75, 0.2631], ["Si", 0.5027, 0.0, 0.2631], ["Ge", 0.7472, 0.25, 0.2631], ["Si", 0.5027, 0.5, 0.2631], ["Ge", 0.7472, 0.75, 0.2631], ["Si", 0.1223, 0.375, 0.2192], ["Ge", 0.3778, 0.125, 0.2192], ["Si", 0.1223, 0.875, 0.2192], ["Ge", 0.3778, 0.625, 0.2192], ["Si", 0.6223, 0.375, 0.2192], ["Ge", 0.8778, 0.125, 0.2192], ["Si", 0.6223, 0.875, 0.2192], ["Ge", 0.8778, 0.625, 0.2192], ["Si", 0.0027, 0.25, 0.1754], ["Ge", 0.2472, 0.0, 0.1754], ["Si", 0.0027, 0.75, 0.1754], ["Ge", 0.2472, 0.5, 0.1754], ["Si", 0.5027, 0.25, 0.1754], ["Ge", 0.7472, 0.0, 0.1754], ["Si", 0.5027, 0.75, 0.1754], ["Ge", 0.7472, 0.5, 0.1754], ["Si", 0.1223, 0.125, 0.1315], ["Ge", 0.3778, 0.375, 0.1315], ["Si", 0.1223, 0.625, 0.1315], ["Ge", 0.3778, 0.875, 0.1315], ["Si", 0.6223, 0.125, 0.1315], ["Ge", 0.8778, 0.375, 0.1315], ["Si", 0.6223, 0.625, 0.1315], ["Ge", 0.8778, 0.875, 0.1315], ["Si", 0.0058, 0.9984, 0.0863], ["Ge", 0.2473, 0.2484, 0.086], ["Si", 0.0007, 0.4992, 0.0886], ["Ge", 0.2466, 0.7545, 0.0831], ["Si", 0.496, 0.0037, 0.0868], ["Ge", 0.7547, 0.2496, 0.0863], ["Si", 0.5031, 0.4995, 0.0876], ["Ge", 0.7419, 0.7557, 0.0881], ["Si", 0.1142, 0.372, 0.0442], ["Ge", 0.3721, 0.1221, 0.0394], ["Si", 0.1225, 0.8877, 0.0363], ["Ge", 0.3808, 0.6184, 0.0418], ["Si", 0.6269, 0.3776, 0.0441], ["Ge", 0.8922, 0.1285, 0.0417], ["Si", 0.6116, 0.8748, 0.0436], ["Ge", 0.8819, 0.6344, 0.0485], ["Si", 0.0255, 0.2402, 0.9921], ["Ge", 0.2416, 0.021, 0.9828], ["Si", 0.0116, 0.7298, 0.9994], ["Ge", 0.2215, 0.5117, 0.0006], ["Si", 0.5245, 0.2376, 0.0013], ["Ge", 0.7278, 0.0257, 0.0056], ["Si", 0.5206, 0.7237, 0.9971], ["Ge", 0.7395, 0.5316, 0.0034], ["O", 0.5743, 0.6711, 0.638], ["O", 0.9704, 0.6861, 0.7886], ["O", 0.4035, 0.4234, 0.5559], ["Mg", 0.4181, 0.6476, 0.6759], ["N", 0.8606, 0.424, 0.4629], ["O", 0.8482, 0.7566, 0.8782], ["O", 0.3826, 0.5135, 0.6368], ["Mg", 0.3465, 0.5591, 0.5165], ["O", 0.1682, 0.1203, 0.5607], ["Mg", 0.4921, 0.8824, 0.9143], ["O", 0.8702, 0.9041, 0.7914], ["O", 0.3741, 0.2102, 0.6095], ["O", 0.6109, 0.7613, 0.8864], ["Mg", 0.7283, 0.8532, 0.8372], ["Mg", 0.497, 0.307, 0.7771], ["Hf", 0.8967, 0.8977, 0.9154], ["O", 0.5109, 0.4807, 0.802], ["N", 0.3216, 0.76, 0.6332], ["Hf", 0.8225, 0.9829, 0.7345], ["O", 0.9849, 0.8885, 0.4715], ["O", 0.4307, 0.729, 0.8036], ["Hf", 0.6627, 0.7748, 0.6896], ["Mg", 0.3434, 0.4373, 0.8351], ["Hf", 0.5548, 0.0421, 0.6838], ["Mg", 0.0745, 0.4677, 0.5245], ["Mg", 0.7377, 0.9902, 0.6135], ["O", 0.8175, 0.5078, 0.9507], ["Mg", 0.3324, 0.6846, 0.9135], ["Mg", 0.754, 0.2748, 0.8146], ["O", 0.3431, 0.5577, 0.7315], ["N", 0.1706, 0.3233, 0.5031], ["Mg", 0.006, 0.3726, 0.8265], ["N", 0.4345, 0.5541, 0.8861], ["O", 0.9013, 0.5133, 0.7219], ["Hf", 0.7377, 0.6614, 0.9177], ["O", 0.0682, 0.0326, 0.8079], ["O", 0.9243, 0.4771, 0.5572], ["Mg", 0.3502, 0.156, 0.7147], ["Mg", 0.2874, 0.0237, 0.5183], ["Mg", 0.0407, 0.1699, 0.5166], ["O", 0.5921, 0.2151, 0.8173], ["O", 0.6812, 0.6968, 0.7995], ["Hf", 0.2, 0.1585, 0.7982], ["Mg", 0.5991, 0.6685, 0.5156], ["O", 0.7917, 0.0064, 0.8714], ["Mg", 0.899, 0.0616, 0.8242], ["Mg", 0.2612, 0.8716, 0.6836], ["O", 0.9222, 0.76, 0.9588], ["Mg", 0.7348, 0.1345, 0.5106], ["Mg", 0.9926, 0.6282, 0.6894], ["N", 0.2571, 0.7151, 0.4942], ["Mg", 0.6106, 0.0767, 0.7795], ["N", 0.41, 0.308, 0.8795], ["Hf", 0.8524, 0.3803, 0.9058], ["O", 0.3201, 0.3114, 0.7855], ["Mg", 0.5179, 0.3364, 0.5136], ["O", 0.5699, 0.9383, 0.8162], ["O", 0.1611, 0.796, 0.8216], ["N", 0.3804, 0.0136, 0.6723], ["Mg", 0.0921, 0.5491, 0.9276], ["N", 0.7077, 0.8079, 0.4953], ["O", 0.1273, 0.498, 0.6841], ["Mg", 0.7938, 0.2051, 0.6586], ["Mg", 0.4651, 0.149, 0.854], ["N", 0.1927, 0.5305, 0.8051], ["Mg", 0.559, 0.8216, 0.7712], ["O", 0.6161, 0.6221, 0.4534], ["Mg", 0.5112, 0.5837, 0.7521], ["O", 0.4595, 0.3182, 0.9625], ["Mg", 0.3983, 0.9, 0.8297], ["Hf", 0.7551, 0.478, 0.6771], ["Hf", 0.8192, 0.5868, 0.7731], ["O", 0.3358, 0.0655, 0.8232], ["N", 0.6389, 0.6422, 0.976], ["Mg", 0.7646, 0.3779, 0.5775], ["O", 0.8029, 0.1325, 0.7746], ["O", 0.1573, 0.6815, 0.8941], ["O", 0.3506, 0.939, 0.5727], ["O", 0.5028, 0.7364, 0.7204], ["O", 0.2082, 0.0989, 0.741], ["N", 0.2357, 0.4454, 0.9469], ["O", 0.4553, 0.4659, 0.4755], ["Hf", 0.4976, 0.8402, 0.6048], ["O", 0.1877, 0.8005, 0.7362], ["Hf", 0.2172, 0.4235, 0.7421], ["O", 0.5993, 0.0618, 0.4707], ["O", 0.7665, 0.3221, 0.7025], ["O", 0.683, 0.5248, 0.8816], ["O", 0.9152, 0.236, 0.8603], ["O", 0.1251, 0.8716, 0.5464], ["O", 0.0806, 0.3079, 0.775], ["Hf", 0.269, 0.7667, 0.5697], ["N", 0.601, 0.9761, 0.5667], ["O", 0.4018, 0.1788, 0.5269], ["O", 0.0075, 0.2591, 0.6904], ["Hf", 0.5375, 0.1472, 0.579], ["N", 0.0511, 0.9801, 0.902], ["O", 0.3484, 0.8447, 0.8841], ["O", 0.2926, 0.3132, 0.7005], ["N", 0.6492, 0.2556, 0.548], ["N", 0.1483, 0.1695, 0.9655], ["O", 0.9912, 0.4886, 0.878], ["O", 0.1103, 0.0053, 0.6423], ["O", 0.691, 0.2917, 0.9029], ["Mg", 0.2782, 0.0523, 0.618], ["O", 0.1707, 0.3528, 0.6072], ["Hf", 0.0757, 0.7502, 0.5008], ["O", 0.1715, 0.2424, 0.8753], ["O", 0.9186, 0.717, 0.536], ["Mg", 0.2769, 0.6859, 0.7734], ["Hf", 0.2863, 0.2862, 0.9285], ["Mg", 0.8231, 0.5485, 0.513], ["Hf", 0.6869, 0.1053, 0.9174], ["Hf", 0.0208, 0.3693, 0.6425], ["O", 0.8354, 0.04, 0.6716], ["Mg", 0.0376, 0.0028, 0.5796], ["Mg", 0.085, 0.1036, 0.6967], ["N", 0.8469, 0.7815, 0.6972], ["Mg", 0.5649, 0.9212, 0.5086], ["N", 0.055, 0.7294, 0.6403], ["N", 0.6464, 0.9367, 0.7308], ["O", 0.8986, 0.0695, 0.5306], ["Mg", 0.1775, 0.8641, 0.8807], ["O", 0.5311, 0.0484, 0.9003], ["Hf", 0.0819, 0.6317, 0.8378], ["O", 0.9087, 0.5258, 0.6403], ["N", 0.1495, 0.61, 0.5646], ["N", 0.4563, 0.6921, 0.5573], ["Mg", 0.9165, 0.3347, 0.7415], ["Hf", 0.543, 0.6279, 0.843], ["N", 0.6305, 0.1451, 0.9813], ["N", 0.9421, 0.2777, 0.9475], ["O", 0.5177, 0.1676, 0.7339], ["N", 0.1287, 0.0985, 0.4659], ["N", 0.4018, 0.923, 0.4694], ["Hf", 0.524, 0.5381, 0.5946], ["O", 0.6718, 0.5724, 0.7223], ["O", 0.0365, 0.5781, 0.475], ["Hf", 0.2735, 0.2788, 0.5568], ["O", 0.0071, 0.9598, 0.7204], ["Hf", 0.5287, 0.4094, 0.908], ["O", 0.4378, 0.7738, 0.959], ["Hf", 0.9806, 0.6376, 0.5894], ["Mg", 0.8496, 0.8886, 0.5289], ["Mg", 0.325, 0.3519, 0.6438], ["O", 0.891, 0.9078, 0.5985], ["Hf", 0.9627, 0.8789, 0.6576], ["O", 0.8819, 0.2884, 0.6149], ["Hf", 0.0415, 0.1595, 0.9057], ["N", 0.1083, 0.6228, 0.9854], ["Mg", 0.2099, 0.6013, 0.6375], ["N", 0.7765, 0.9774, 0.9536], ["N", 0.6173, 0.898, 0.6476], ["Hf", 0.0533, 0.8661, 0.7756], ["N", 0.8418, 0.4267, 0.8001], ["O", 0.6328, 0.1451, 0.6364], ["O", 0.667, 0.5326, 0.5459], ["O", 0.6546, 0.4387, 0.626]]}, "structure_after_r2scan": {"lattice_angstrom": [[11.106, 0.0, 0.0], [0.0, 11.106, 0.0], [0.0, 0.0, 31.663]], "sites_fractional": [["Si", 0.0308, 0.9831, 0.4405], ["Ge", 0.1872, 0.2313, 0.4508], ["Si", 0.9653, 0.4861, 0.4365], ["Ge", 0.3049, 0.7792, 0.4463], ["Si", 0.4919, 0.9987, 0.4395], ["Ge", 0.765, 0.2789, 0.4463], ["Si", 0.5194, 0.5116, 0.4326], ["Ge", 0.713, 0.7521, 0.4417], ["Si", 0.1067, 0.3705, 0.3956], ["Ge", 0.3712, 0.144, 0.402], ["Si", 0.1438, 0.8678, 0.3941], ["Ge", 0.3807, 0.6293, 0.3938], ["Si", 0.6288, 0.3699, 0.3931], ["Ge", 0.8812, 0.1203, 0.4011], ["Si", 0.6102, 0.8817, 0.3912], ["Ge", 0.87, 0.6405, 0.3952], ["Si", 0.9976, 0.2407, 0.3517], ["Ge", 0.2553, 0.0078, 0.3528], ["Si", 0.0081, 0.7525, 0.3517], ["Ge", 0.2426, 0.4986, 0.3535], ["Si", 0.5006, 0.2499, 0.352], ["Ge", 0.7502, 0.0037, 0.3527], ["Si", 0.5018, 0.7489, 0.349], ["Ge", 0.7485, 0.5044, 0.3514], ["Si", 0.1223, 0.125, 0.3069], ["Ge", 0.3778, 0.375, 0.3069], ["Si", 0.1223, 0.625, 0.3069], ["Ge", 0.3778, 0.875, 0.3069], ["Si", 0.6223, 0.125, 0.3069], ["Ge", 0.8778, 0.375, 0.3069], ["Si", 0.6223, 0.625, 0.3069], ["Ge", 0.8778, 0.875, 0.3069], ["Si", 0.0027, 0.0, 0.2631], ["Ge", 0.2472, 0.25, 0.2631], ["Si", 0.0027, 0.5, 0.2631], ["Ge", 0.2472, 0.75, 0.2631], ["Si", 0.5027, 0.0, 0.2631], ["Ge", 0.7472, 0.25, 0.2631], ["Si", 0.5027, 0.5, 0.2631], ["Ge", 0.7472, 0.75, 0.2631], ["Si", 0.1223, 0.375, 0.2192], ["Ge", 0.3778, 0.125, 0.2192], ["Si", 0.1223, 0.875, 0.2192], ["Ge", 0.3778, 0.625, 0.2192], ["Si", 0.6223, 0.375, 0.2192], ["Ge", 0.8778, 0.125, 0.2192], ["Si", 0.6223, 0.875, 0.2192], ["Ge", 0.8778, 0.625, 0.2192], ["Si", 0.0027, 0.25, 0.1754], ["Ge", 0.2472, 0.0, 0.1754], ["Si", 0.0027, 0.75, 0.1754], ["Ge", 0.2472, 0.5, 0.1754], ["Si", 0.5027, 0.25, 0.1754], ["Ge", 0.7472, 0.0, 0.1754], ["Si", 0.5027, 0.75, 0.1754], ["Ge", 0.7472, 0.5, 0.1754], ["Si", 0.1223, 0.125, 0.1315], ["Ge", 0.3778, 0.375, 0.1315], ["Si", 0.1223, 0.625, 0.1315], ["Ge", 0.3778, 0.875, 0.1315], ["Si", 0.6223, 0.125, 0.1315], ["Ge", 0.8778, 0.375, 0.1315], ["Si", 0.6223, 0.625, 0.1315], ["Ge", 0.8778, 0.875, 0.1315], ["Si", 0.0031, 0.0007, 0.0871], ["Ge", 0.2439, 0.2484, 0.0862], ["Si", 0.0006, 0.4982, 0.0892], ["Ge", 0.25, 0.7497, 0.084], ["Si", 0.5017, 0.9973, 0.0871], ["Ge", 0.7547, 0.2493, 0.0872], ["Si", 0.5034, 0.498, 0.0875], ["Ge", 0.7425, 0.7543, 0.0879], ["Si", 0.1129, 0.372, 0.0438], ["Ge", 0.3869, 0.1284, 0.0418], ["Si", 0.1131, 0.8734, 0.0394], ["Ge", 0.3828, 0.616, 0.0409], ["Si", 0.6285, 0.3753, 0.0443], ["Ge", 0.8881, 0.1277, 0.0421], ["Si", 0.6147, 0.871, 0.0415], ["Ge", 0.8803, 0.6293, 0.0484], ["Si", 0.0184, 0.239, 0.9932], ["Ge", 0.221, 0.0356, 0.0018], ["Si", 0.0089, 0.72, 0.999], ["Ge", 0.2229, 0.5087, 0.0008], ["Si", 0.5333, 0.2369, 0.0], ["Ge", 0.7304, 0.0225, 0.0042], ["Si", 0.5227, 0.7191, 0.9961], ["Ge", 0.7403, 0.5253, 0.0029], ["O", 0.5645, 0.6539, 0.6396], ["O", 0.9644, 0.6613, 0.7892], ["O", 0.4036, 0.4024, 0.5556], ["Mg", 0.4105, 0.6252, 0.6773], ["N", 0.8541, 0.4127, 0.4617], ["O", 0.8478, 0.738, 0.8782], ["O", 0.3826, 0.4876, 0.6377], ["Mg", 0.3366, 0.5383, 0.5174], ["O", 0.1628, 0.0971, 0.5622], ["Mg", 0.4935, 0.8597, 0.9095], ["O", 0.866, 0.8849, 0.7912], ["O", 0.3726, 0.1896, 0.6103], ["O", 0.61, 0.739, 0.8847], ["Mg", 0.7292, 0.8294, 0.8358], ["Mg", 0.4934, 0.2771, 0.7747], ["Hf", 0.8963, 0.8829, 0.9143], ["O", 0.5109, 0.4509, 0.8022], ["N", 0.3149, 0.7306, 0.6331], ["Hf", 0.8221, 0.977, 0.7372], ["O", 0.9825, 0.8697, 0.471], ["O", 0.4264, 0.6985, 0.8028], ["Hf", 0.6636, 0.7473, 0.6901], ["Mg", 0.3406, 0.409, 0.834], ["Hf", 0.5657, 0.0162, 0.6813], ["Mg", 0.0676, 0.4451, 0.5238], ["Mg", 0.737, 0.9702, 0.6102], ["O", 0.8151, 0.4915, 0.9504], ["Mg", 0.3297, 0.6635, 0.9124], ["Mg", 0.7486, 0.2499, 0.8176], ["O", 0.3409, 0.5258, 0.7321], ["N", 0.1667, 0.303, 0.5037], ["Mg", 0.0159, 0.3484, 0.8255], ["N", 0.4353, 0.5327, 0.8856], ["O", 0.9054, 0.4784, 0.7231], ["Hf", 0.7359, 0.6442, 0.9166], ["O", 0.0719, 0.0013, 0.8044], ["O", 0.9151, 0.4549, 0.5557], ["Mg", 0.3506, 0.118, 0.7065], ["Mg", 0.2821, 0.0008, 0.519], ["Mg", 0.0368, 0.1459, 0.5193], ["O", 0.5869, 0.1828, 0.8152], ["O", 0.682, 0.6703, 0.7989], ["Hf", 0.2016, 0.1239, 0.7908], ["Mg", 0.5859, 0.649, 0.5137], ["O", 0.7882, 0.9863, 0.8697], ["Mg", 0.9085, 0.04, 0.8252], ["Mg", 0.2399, 0.8449, 0.6774], ["O", 0.9205, 0.7494, 0.9587], ["Mg", 0.73, 0.1166, 0.5093], ["Mg", 0.9958, 0.5964, 0.6892], ["N", 0.2541, 0.6956, 0.4927], ["Mg", 0.5853, 0.0416, 0.779], ["N", 0.4081, 0.2851, 0.8804], ["Hf", 0.8514, 0.3683, 0.903], ["O", 0.3183, 0.2822, 0.7848], ["Mg", 0.5485, 0.36, 0.518], ["O", 0.5625, 0.9055, 0.817], ["O", 0.1632, 0.7676, 0.8183], ["N", 0.3964, 0.9735, 0.6636], ["Mg", 0.0871, 0.5374, 0.9285], ["N", 0.7017, 0.7895, 0.4969], ["O", 0.1307, 0.4677, 0.6838], ["Mg", 0.7975, 0.1801, 0.6565], ["Mg", 0.4577, 0.125, 0.8542], ["N", 0.1833, 0.4962, 0.8049], ["Mg", 0.561, 0.7903, 0.7715], ["O", 0.6161, 0.6129, 0.4503], ["Mg", 0.5092, 0.5518, 0.7516], ["O", 0.4617, 0.3139, 0.9625], ["Mg", 0.3885, 0.8689, 0.8269], ["Hf", 0.7611, 0.4553, 0.6776], ["Hf", 0.8172, 0.5547, 0.7728], ["O", 0.336, 0.0386, 0.8203], ["N", 0.6413, 0.6367, 0.9759], ["Mg", 0.7709, 0.3517, 0.5784], ["O", 0.8225, 0.1267, 0.7741], ["O", 0.1532, 0.663, 0.8924], ["O", 0.3425, 0.9136, 0.5718], ["O", 0.5042, 0.7067, 0.7213], ["O", 0.2136, 0.0554, 0.735], ["N", 0.2347, 0.438, 0.9474], ["O", 0.4571, 0.4626, 0.4759], ["Hf", 0.4883, 0.8274, 0.6103], ["O", 0.1765, 0.7643, 0.7327], ["Hf", 0.2147, 0.3923, 0.7409], ["O", 0.597, 0.0409, 0.4722], ["O", 0.7641, 0.2954, 0.7], ["O", 0.6848, 0.5041, 0.8813], ["O", 0.9213, 0.2126, 0.862], ["O", 0.1202, 0.8468, 0.5463], ["O", 0.0811, 0.2703, 0.7741], ["Hf", 0.2687, 0.7434, 0.5703], ["N", 0.5899, 0.9572, 0.5689], ["O", 0.3922, 0.1443, 0.5291], ["O", 0.0061, 0.2261, 0.6908], ["Hf", 0.5337, 0.1298, 0.578], ["N", 0.0507, 0.9646, 0.9], ["O", 0.3427, 0.8255, 0.8831], ["O", 0.288, 0.2776, 0.6998], ["N", 0.6498, 0.2363, 0.5481], ["N", 0.148, 0.1588, 0.9705], ["O", 0.9912, 0.471, 0.8782], ["O", 0.1181, 0.9698, 0.6437], ["O", 0.6928, 0.271, 0.8964], ["Mg", 0.2778, 0.0309, 0.6149], ["O", 0.1716, 0.3297, 0.6073], ["Hf", 0.0733, 0.7294, 0.5003], ["O", 0.1699, 0.2309, 0.8812], ["O", 0.9152, 0.6935, 0.535], ["Mg", 0.2715, 0.656, 0.7719], ["Hf", 0.2852, 0.2783, 0.9303], ["Mg", 0.8148, 0.534, 0.5131], ["Hf", 0.6868, 0.0898, 0.9147], ["Hf", 0.0246, 0.3385, 0.6436], ["O", 0.8332, 0.0159, 0.6726], ["Mg", 0.0422, 0.9726, 0.5821], ["Mg", 0.079, 0.0691, 0.695], ["N", 0.8458, 0.7289, 0.6935], ["Mg", 0.556, 0.9018, 0.5112], ["N", 0.0535, 0.7029, 0.6389], ["N", 0.6506, 0.9139, 0.7323], ["O", 0.8896, 0.0492, 0.5287], ["Mg", 0.172, 0.8423, 0.877], ["O", 0.5304, 0.0282, 0.9009], ["Hf", 0.0782, 0.6055, 0.8371], ["O", 0.9171, 0.4937, 0.6398], ["N", 0.148, 0.5832, 0.5626], ["N", 0.4519, 0.6729, 0.5582], ["Mg", 0.9081, 0.2932, 0.7431], ["Hf", 0.542, 0.602, 0.8414], ["N", 0.6326, 0.1403, 0.9789], ["N", 0.9424, 0.2713, 0.9476], ["O", 0.5107, 0.1366, 0.7314], ["N", 0.1229, 0.0822, 0.4661], ["N", 0.3973, 0.9058, 0.4685], ["Hf", 0.5206, 0.524, 0.5965], ["O", 0.6713, 0.5373, 0.7239], ["O", 0.0371, 0.5572, 0.4744], ["Hf", 0.2768, 0.2583, 0.5559], ["O", 0.9969, 0.9262, 0.7191], ["Hf", 0.5307, 0.3879, 0.9061], ["O", 0.4386, 0.7636, 0.9575], ["Hf", 0.9807, 0.6114, 0.5886], ["Mg", 0.8492, 0.8674, 0.5288], ["Mg", 0.3226, 0.3281, 0.6444], ["O", 0.8894, 0.8852, 0.5976], ["Hf", 0.9502, 0.8432, 0.6578], ["O", 0.8901, 0.2579, 0.6131], ["Hf", 0.0389, 0.1441, 0.9078], ["N", 0.1123, 0.6211, 0.9846], ["Mg", 0.2093, 0.5701, 0.6352], ["N", 0.7885, 0.9763, 0.9529], ["N", 0.6311, 0.8722, 0.6474], ["Hf", 0.0476, 0.8324, 0.7735], ["N", 0.8424, 0.4009, 0.8035], ["O", 0.6359, 0.1244, 0.6347], ["O", 0.6512, 0.5042, 0.5404], ["O", 0.6634, 0.4302, 0.6242]]}, "definitions": "The barrier for holes is the channel's valence edge less the insulator's, and that for electrons is the insulator's conduction edge less the channel's. By our own rule, the glass's valence edge passes over one filled level for every 20 anions, which in oxides usually puts it 0.2 to 0.7 eV under the highest, and with nitrogen can put it further. Its conduction edge passes over up to as many empty levels that are spread over fewer than ten atoms.", "run_times": ["r²SCAN and HSE06 on the channel's crystal in our DFT code (8 atoms): 40 s on 16 vCPUs (AMD EPYC).", "melt, quench and vibrations of the glass with PET-MAD, 6 runs (122 atoms): 2,078 to 2,417 s each on 4 vCPUs (AMD EPYC).", "r²SCAN relaxation of the glass in our DFT code, 6 runs (122 atoms): 138 to 551 s each on 16 vCPUs (AMD EPYC).", "levels of the glass in our DFT code, once with HSE06 and twice with dielectric-dependent PBE0, 6 runs (122 atoms): 634 to 1,197 s each on 16 vCPUs (AMD EPYC).", "melt and quench of the insulator on the channel with PET-MAD, 10 runs (246 atoms): 871 to 1,387 s each on 16 vCPUs (AMD EPYC, Intel Xeon).", "r²SCAN relaxation of the stack in our DFT code, 10 runs (246 atoms): 248 to 1,042 s each on 16 vCPUs (AMD EPYC, Intel Xeon)."]}